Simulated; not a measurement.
{"formula": "LiEuBr4", "space_group": "I4_1/a", "property": "Mössbauer parameters", "of": {"nucleus": "151Eu"}, "method": {"name": "r²SCAN+rVV10", "program": "dft", "known_error": "In our tests its isomer shifts missed 26 measured ones by 1.3 mm/s on average, of a range of 14."}, "notes": ["The parameters are for atoms at rest. Velocities are for the γ ray of 21.54 keV. The coupling is eQVzz, for the ground level's tabulated quadrupole moment Q of +903 mb (Stone, IAEA, INDC(NDS)-0833, 2021).", "The isomer shift is against EuF₃, from the density at the nucleus by a straight line that is fitted to the measured shifts of 26 sites. It spreads the shifts of Eu(II) about half as widely again as they are measured. For Eu(III) it has held only in oxides and a fluoride. Beside Cl and Br, r²SCAN left that ion partly divalent, and its shift 4 mm/s too low. We haven't compared this nucleus's calculated couplings with measured ones.", "Spin–orbit coupling is left out, which can move the gradients at and beside Eu. In our tests it moved some heavy elements' by next to nothing, and Bi's in Bi₂Se₃ by over half.", "The gradients are those of the magnetic state, whose order, uneven filling of the orbitals or slight distortion can give a site a gradient or an asymmetry that the structure's symmetry forbids.", "In a metal, Eu that is really trivalent or of intermediate valence can come out too nearly divalent, with a shift that is several mm/s too low.", "The remaining notes are on the crystal's structure and ground state.", "r²SCAN can make the volume of a compound of divalent Eu 5% too small. It also binds trivalent Eu too weakly, by about 0.6 eV for each Eu atom beyond its usual error, in our test against measurement."], "caution": "The crystal's structure or ground state is in some doubt; see the notes after the results.", "values": {"sites": {"Eu": {"isomer_shift_mm_per_s": -4.3, "quadrupole_coupling_mm_per_s": null}}}, "structure": {"origin_choice": 2, "cell": {"a": 6.918, "c": 13.931}, "sites": [["Li", "4a", 0, 0.25, 0.125], ["Eu", "4b", 0, 0.25, 0.625], ["Br", "16f", 0.1717, 0.024, 0.7916]], "relaxed_in": "r²SCAN+rVV10", "starting_structure": "a calculated one, made by putting other elements into a structure from the Materials Project or the Crystallography Open Database and relaxing it with the learned potential PET-OMat"}, "ground_state": {"method": "r²SCAN+rVV10", "program": "dft", "energy_above_hull_meV_per_atom": 32, "magnetic_order": "ferromagnetic"}, "notes_on_the_results": {"notes": ["At Eu the calculation gives a quadrupole coupling eQVzz of −2.00 mm/s, from Vzz = −1.60 along c and η = 0, with Vzz in 10²¹ V/m².", "No quadrupole coupling is given as a value, since the f shell isn't half full, and this calculation can't be relied on for which of its orbitals are filled.", "No hyperfine field is given, since in our tests at Eu and Gd its contact part was 3 to 8 times the whole measured field.", "The remaining notes are on the crystal's structure and ground state.", "Its Eu has a moment of about 6 μB, which marks it as trivalent, or nearly so. The real trivalent ion has no moment in its ground state, since its orbital moment, which is left out here, cancels its spin. r²SCAN+rVV10 also puts its one empty majority-spin 4f level at or just above the Fermi level, which closes any real gap or makes it far too narrow.", "r²SCAN puts europium's filled 4f states too high, which often closes a gap, and then makes its magnetic order unreliable. In that functional the crystal's electrons nearly fill whole bands, so the real one may well be a semiconductor.", "r²SCAN+rVV10 can choose the wrong magnetic order in a metal."]}, "run_times": {"this_property": ["r²SCAN+rVV10 single point with electric field gradients, 2 runs (12 atoms, spin-polarised): 60 s (245 k-points) and 80 s (600 k-points) on 16 vCPUs (Intel Xeon)."]}}